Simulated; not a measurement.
{"material": "amorphous B₅₇Al₄₃ oxide", "family": "silicate glasses and oxynitrides", "design": {"base": "B", "second": "Al", "second_percent": 43, "third": null, "third_percent": 0, "fourth": null, "fourth_percent": 0, "nitrogen": 0}, "nominal_atomic_percent": {"Al": 17.2, "B": 22.8, "O": 60.0}, "method": "One cell of this glass, which learned potentials quenched from the melt and DFT then relaxed. One cell's values scatter about the glass's. Springs kept the hot anions from pairing. So fast a quench leaves more disorder than a real glass has, and the composition may really crystallise or unmix. VASP then calculated the cells in r²SCAN+rVV10 at one k-point, without spin. A cell counts as relaxed if no force is over 0.15 eV/Å. A learned potential proposes how the ions follow a strain or a field, and directions in which it slides are pinned. That can leave one cell's modulus a fifth too high. The moduli are Voigt's averages, an upper bound. Neighbours are counted within 1.32 times the cation's usual distance to its three nearest anions, and their means are over the cations. The mean bond length averages each kind of bond's median. The formation energy is from the elements' crystals and molecules, whose runs had their own cutoff and k-meshes, with no correction. The electrons' responses are plain r²SCAN's. The spectrum is of independent electrons on a finer mesh, with the empty bands raised by HSE06's shift. Tauc's line is fitted where α is 30,000 to 200,000 per cm, and no gap is given where it ends well below the cells' lowest transitions. The index is at 633 nm, from ε∞ in a finite field, with that spectrum's dispersion.", "check_against_measurements": {"summary": "Against measurements on dense films and bulk glasses of oxides and oxynitrides, this method's mean error, and its root-mean-square error in a change, were: density 1% low and 5% (45 cases); Young's modulus 18% low and 21% (29 cases); index 1% high and 3% (34 cases); dielectric constant κ 3% low and 37% (76 cases); Tauc gap 13% low and 23% (31 cases, and 1 with no value). Over amorphous materials of all sorts, they were 1% high and 2% for 50 bond lengths, and 1% high and 13% for 53 coordination numbers. No formation energy or thermal conductivity was compared.", "properties": {"density": {"bar": "met", "least_change_taken_as_resolved": "12%"}, "Young's modulus": {"bar": "missed, with an error in a change of 21% (23% among films), against a bar of 11% and 64% for predicting no change", "least_change_taken_as_resolved": "26%"}, "refractive index": {"bar": "missed, with an error in a change of 4.1% among films, against a bar of 3.5% and 19% for predicting no change", "least_change_taken_as_resolved": "7%"}, "dielectric constant κ": {"bar": "missed, with an error in a change of 37% (45% among films), against a bar of 15% and 90% for predicting no change", "least_change_taken_as_resolved": "57%"}, "Tauc gap": {"bar": "missed, with an error in a change of 23%, against a bar of 9% and 39% for predicting no change", "least_change_taken_as_resolved": "26%"}, "mean bond length": {"bar": "missed, with an error in a change of 2.7% among films, against a bar of 2% and 22% for predicting no change", "least_change_taken_as_resolved": "4%"}, "mean coordination number": {"bar": "missed, with an error in a change of 13% (15% among films), against a bar of 10% and 69% for predicting no change", "least_change_taken_as_resolved": "17%"}}}, "atoms_in_the_cell": {"Al": 17, "B": 23, "O": 60}, "density_g_per_cm3": 2.585, "youngs_modulus_gpa": 100.189, "mean_coordination": 3.875, "mean_bond_length_angstrom": 1.618, "formation_energy_ev_per_atom": -2.814, "static_dielectric_constant": 6.454, "refractive_index": 1.588, "tauc_gap_ev": 7.189, "bulk_modulus_gpa": 61.932, "shear_modulus_gpa": 40.715, "electronic_dielectric_constant": 2.49, "hse06_gap_between_levels_at_gamma_ev": 6.609, "failures": [], "structure_from_the_learned_potential": {"cubic_cell_side_angstrom": 10.271, "positions_angstrom": {"Al": [[7.351, 3.05, 9.159], [9.415, 3.218, 7.068], [7.769, 10.064, 5.019], [8.952, 3.034, 1.633], [6.41, 2.03, 3.512], [1.741, 1.026, 7.79], [3.275, 5.09, 6.544], [5.361, 4.96, 4.279], [0.022, 0.166, 0.645], [4.268, 1.294, 6.181], [7.762, 8.216, 1.261], [0.74, 5.045, 1.927], [1.196, 1.509, 2.84], [4.85, 8.918, 0.358], [0.421, 8.918, 8.62], [1.308, 2.547, 5.435], [5.144, 7.533, 2.925]], "B": [[1.967, 8.896, 6.059], [2.655, 10.044, 2.007], [3.852, 7.472, 5.221], [9.242, 4.525, 4.287], [2.373, 4.226, 4.051], [4.313, 1.275, 3.163], [7.072, 1.943, 6.333], [1.597, 6.051, 8.664], [6.224, 3.904, 1.548], [8.327, 7.371, 8.678], [0.294, 10.108, 4.851], [5.607, 9.165, 6.743], [3.183, 5.399, 2.555], [6.632, 5.579, 8.219], [4.061, 2.133, 9.314], [7.956, 0.356, 2.397], [3.742, 3.969, 0.688], [5.038, 7.376, 8.438], [5.589, 3.685, 6.82], [10.041, 4.361, 9.53], [0.704, 7.474, 0.29], [6.352, 1.017, 9.778], [7.746, 6.398, 3.495]], "O": [[1.448, 9.363, 4.894], [3.776, 4.374, 3.544], [2.556, 1.461, 6.103], [0.611, 2.325, 7.117], [7.942, 1.742, 2.488], [5.058, 4.251, 0.954], [3.368, 1.318, 8.517], [4.753, 1.634, 4.427], [1.519, 9.454, 7.27], [5.921, 10.072, 9.967], [5.249, 1.415, 2.229], [7.891, 7.592, 9.942], [3.922, 6.491, 2.335], [3.344, 3.015, 10.096], [6.319, 3.79, 2.951], [2.816, 7.85, 6.034], [8.435, 5.603, 4.404], [1.335, 7.272, 9.299], [7.646, 1.441, 9.799], [9.063, 3.743, 8.786], [8.027, 2.186, 7.234], [7.38, 1.611, 5.035], [8.608, 9.9, 1.436], [5.986, 8.249, 1.575], [4.456, 8.282, 4.333], [4.273, 7.961, 9.351], [5.78, 2.13, 6.782], [3.476, 9.288, 1.35], [9.63, 4.167, 2.962], [5.529, 7.902, 7.284], [5.477, 2.115, 9.464], [9.668, 3.799, 5.377], [2.725, 4.656, 1.33], [7.815, 6.206, 8.045], [0.709, 5.017, 8.834], [7.376, 3.722, 0.778], [8.312, 7.149, 2.557], [1.841, 5.401, 3.313], [10.047, 4.198, 0.606], [9.397, 9.599, 5.192], [1.287, 10.134, 1.956], [1.744, 2.998, 3.629], [9.287, 8.077, 8.04], [6.577, 4.175, 7.987], [0.021, 1.823, 1.494], [6.344, 6.366, 3.649], [0.403, 1.159, 4.407], [6.836, 9.523, 6.295], [4.266, 3.829, 7.148], [5.46, 6.069, 8.653], [2.595, 5.949, 7.841], [7.244, 9.969, 3.35], [6.101, 4.152, 5.606], [4.531, 9.944, 6.644], [4.214, 6.115, 5.38], [3.018, 0.826, 2.906], [2.154, 4.23, 5.473], [0.663, 6.631, 1.279], [0.093, 8.679, 0.192], [0.627, 0.403, 9.199]]}}, "structure_relaxed_by_dft": {"cubic_cell_side_angstrom": 10.231, "positions_angstrom": {"Al": [[7.331, 2.969, 9.049], [9.277, 3.143, 7.035], [7.833, 10.081, 5.035], [8.866, 2.967, 1.62], [6.386, 2.123, 3.634], [1.678, 1.042, 7.755], [3.295, 5.024, 6.52], [5.337, 4.939, 4.234], [10.214, 0.147, 0.65], [4.13, 1.545, 6.297], [7.758, 8.134, 1.224], [0.679, 5.008, 1.915], [1.175, 1.466, 2.84], [4.846, 8.828, 0.325], [0.405, 8.886, 8.575], [1.199, 2.561, 5.42], [5.149, 7.533, 2.925]], "B": [[2.024, 8.864, 6.068], [2.666, 9.993, 1.987], [3.926, 7.459, 5.249], [9.18, 4.467, 4.269], [2.323, 4.208, 4.041], [4.299, 1.277, 3.242], [7.022, 1.498, 6.471], [1.599, 6.024, 8.633], [6.2, 3.917, 1.51], [8.275, 7.319, 8.593], [0.313, 9.986, 4.866], [5.656, 9.502, 6.881], [3.135, 5.413, 2.555], [6.589, 5.533, 7.962], [4.045, 2.162, 9.262], [7.898, 0.299, 2.444], [3.722, 4.005, 0.674], [5.128, 7.447, 8.233], [5.643, 3.542, 6.701], [9.965, 4.349, 9.488], [0.702, 7.439, 0.269], [6.317, 1.008, 9.794], [7.737, 6.34, 3.464]], "O": [[1.48, 9.252, 4.884], [3.729, 4.368, 3.526], [2.425, 1.437, 6.053], [0.55, 2.333, 7.127], [7.877, 1.687, 2.537], [5.038, 4.3, 0.916], [3.347, 1.395, 8.407], [4.663, 1.755, 4.49], [1.524, 9.427, 7.255], [5.833, 10.031, 9.873], [5.292, 1.345, 2.353], [7.803, 7.519, 9.852], [3.876, 6.522, 2.387], [3.324, 3.033, 10.047], [6.279, 3.812, 2.912], [2.933, 7.862, 6.108], [8.414, 5.573, 4.412], [1.37, 7.278, 9.239], [7.61, 1.418, 9.863], [8.986, 3.749, 8.731], [7.98, 2.046, 7.344], [7.416, 1.609, 5.051], [8.534, 9.828, 1.435], [5.982, 8.193, 1.546], [4.547, 8.274, 4.376], [4.367, 7.847, 9.243], [5.786, 2.074, 6.796], [3.485, 9.244, 1.309], [9.538, 4.116, 2.941], [5.819, 8.224, 7.328], [5.458, 2.126, 9.438], [9.613, 3.716, 5.35], [2.705, 4.687, 1.308], [7.783, 6.158, 7.937], [0.647, 5.06, 8.819], [7.341, 3.699, 0.755], [8.313, 7.037, 2.488], [1.78, 5.38, 3.296], [9.99, 4.134, 0.599], [9.396, 9.469, 5.299], [1.296, 10.071, 1.921], [1.682, 2.972, 3.628], [9.238, 8.044, 7.977], [6.522, 4.122, 7.884], [10.217, 1.776, 1.503], [6.332, 6.345, 3.627], [0.356, 1.068, 4.38], [6.909, 10.159, 6.567], [4.227, 3.611, 6.904], [5.363, 6.084, 8.068], [2.621, 5.818, 7.855], [7.296, 9.78, 3.418], [6.125, 4.061, 5.492], [4.515, 10.082, 6.618], [4.244, 6.082, 5.38], [3.012, 0.808, 2.911], [2.103, 4.235, 5.461], [0.665, 6.578, 1.239], [0.04, 8.622, 0.178], [0.607, 0.4, 9.172]]}}, "run_times": ["melt and quench on the learned potential PET-MAD-S 1.6 (with VASP's single points, to correct its pressure), 6 runs (100 atoms): 2,994 to 6,622 s each on 4 vCPUs (AMD EPYC, Intel Xeon).", "r²SCAN+rVV10 relaxation in VASP, 6 runs (100 atoms): 191 to 1,300 s each on 16 vCPUs (AMD EPYC, Intel Xeon).", "r²SCAN response to a field in VASP, 4 runs (100 atoms): 450 to 1,286 s each on 16 vCPUs (AMD EPYC, Intel Xeon).", "r²SCAN+rVV10 force constants in VASP, 4 runs (100 atoms): 385 to 699 s each on 16 vCPUs (AMD EPYC, Intel Xeon).", "r²SCAN+rVV10 elastic constants in VASP, 5 runs (100 atoms): 540 to 715 s each on 16 vCPUs (AMD EPYC, Intel Xeon).", "HSE06 levels in VASP, 4 runs (100 atoms): 92 to 114 s each on 16 vCPUs (AMD EPYC, Intel Xeon).", "r²SCAN optical spectrum in VASP, 4 runs (100 atoms): 302 to 354 s each on 16 vCPUs (AMD EPYC, Intel Xeon).", "r²SCAN+rVV10 elastic constants in VASP, with no result: 636 s on 16 vCPUs (Intel Xeon)."]}